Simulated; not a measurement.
{"formula": "Hf2ZrPd4Sb4", "space_group": "I-42m", "property": "electric field gradients and quadrupole couplings", "method": {"name": "r²SCAN", "program": "our DFT code", "known_error": "In our tests on 74 crystals, 83 quadrupole couplings of various elements lay typically 10% from the measured ones, and within 25% four times in five, though small ones can be far off."}, "notes": ["The gradients are for atoms at rest. Vzz is the tensor's principal value of largest size. A coupling is the size of eQVzz/h, for the isotope's tabulated quadrupole moment Q (Stone, IAEA, INDC(NDS)-0833, 2021). A site's number counts its element's sites in the structure's order.", "Spin–orbit coupling is left out, which can move the gradients at and beside Hf and Sb. In our tests it moved some heavy elements' by next to nothing, and Bi's in Bi₂Se₃ by over half."], "caution": "Some of these results are doubtful; see the notes after them.", "structure": {"cell": {"a": 6.336, "c": 12.452}, "sites": [["Hf", "4d", 0, 0.5, 0.25], ["Zr", "2a", 0, 0, 0], ["Pd", "8i", 0.2407, 0.2407, 0.13], ["Sb", "4c", 0, 0.5, 0], ["Sb", "4e", 0, 0, 0.2606]], "relaxed_in": "r²SCAN", "starting_structure": "a calculated one from the Open Quantum Materials Database"}, "values": {"sites": {"Hf": {"Vzz_1e21_V_per_m2": -1.32, "asymmetry": 0.0, "isotope": "177Hf", "quadrupole_coupling_size_MHz": 108, "highest_NQR_line_MHz": 23.1}, "Zr": {"Vzz_1e21_V_per_m2": -1.83, "asymmetry": 0.0, "isotope": "91Zr", "quadrupole_coupling_size_MHz": 7.77, "highest_NQR_line_MHz": 2.33}, "Pd": {"Vzz_1e21_V_per_m2": null}, "Sb1": {"Vzz_1e21_V_per_m2": 3.36, "asymmetry": 0.49, "Vzz_axis": "at right angles to c", "isotope": "121Sb", "quadrupole_coupling_size_MHz": 44.1, "highest_NQR_line_MHz": 12.7}, "Sb2": {"Vzz_1e21_V_per_m2": -7.22, "asymmetry": 0.81, "Vzz_axis": "at right angles to c", "isotope": "121Sb", "quadrupole_coupling_size_MHz": 94.7, "highest_NQR_line_MHz": 25.9}}}, "ground_state": {"method": "r²SCAN", "program": "our DFT code", "energy_above_hull_meV_per_atom": 0, "magnetic_order": "none"}, "repeats": [{"of": "a calculation of field gradients", "report": ["Where the record gives no value, any figure that this repeat has for it isn't a value either.", "Electric field gradients at Sb, by VASP in r²SCAN, for the crystal at rest. Vzz is the tensor's principal value of largest size, in 10²¹ V/m², and η its asymmetry. C_Q is the size of eQVzz/h, for ¹²¹Sb, which has spin 5/2 and Q = −543 mb. Every atom is held where it was in our DFT code's calculation of the field gradients.", "Sb1: Vzz = +3.46 at right angles to c and η = 0.46, so ¹²¹Sb has C_Q = 45.4 MHz and its highest NQR line at 13.1 MHz.", "Sb2: Vzz = −7.22 at right angles to c and η = 0.77, so ¹²¹Sb has C_Q = 94.7 MHz and its highest NQR line at 26.0 MHz.", "Of these sites Sb2 counts, since its gradient is the largest.", "Vzz at other sites: Hf −1.33, Zr −1.75, Pd −1.32. Vzz at Pd is unsure, since it's what is left of large parts that cancel, on which our codes have disagreed.", "Spin–orbit coupling is left out, which can move the gradients at and beside Hf and Sb.", "In our tests in r²SCAN, gradients of over 10²¹ V/m² differed between the two codes by 2.5% in the median, and by 14% or more at one site in ten.", "The number of sites follows from the structure, which the repeat holds, so it isn't checked."]}], "notes_on_the_results": {"notes": ["In 10²¹ V/m², Vzz comes out as −2.47 (asymmetry 0.13) at Pd. That isn't given as a value, since it's what is left of large parts that cancel, on which our codes have disagreed.", "By Löwdin's projections, Sb1's p orbital along the axis of Vzz holds 1.25 electrons, and the two across it 1.27 each on average; Sb2's p orbital along the axis of Vzz holds 1.28 electrons, and the two across it 1.20 each on average. These counts move charge from anions to cations, so they compare only between sites with like neighbours, and to about 0.03 electron. In our tests an imbalance of under 0.2 electron followed the gradient poorly.", "Where the asymmetry is near 1, Vzz's sign and axis say little.", "The remaining notes are on the crystal's structure and ground state.", "Without spin–orbit coupling, a narrow gap in r²SCAN of a compound of Sb, Te, Hg or Tl can be too wide as well as too narrow."]}, "run_times": {"this_property": ["Our DFT code, r²SCAN single point with electric field gradients (11 atoms, 147 k-points): 21 s on 4 vCPUs (AMD EPYC).", "Our DFT code, r²SCAN single point (11 atoms, 147 k-points): 32 s on 4 vCPUs (AMD EPYC).", "Together these used 3.5 vCPU-minutes."]}}